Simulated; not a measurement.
{"formula": "IrInGa", "space_group": "Pnma", "property": "plasma frequency and Fermi velocity", "method": {"name": "r²SCAN", "program": "The DFT code and BoltzTraP2 26.3.1", "known_error": "In our tests on 28 metals, its plasma frequencies missed the measured ones by 13% in the median and were mostly too high, most of all in the magnets Fe and FeSn, at 1.7 and 2.6 times the measured."}, "notes": ["BoltzTraP2 interpolated the bands from 1197 irreducible k-points. The sums over the Fermi surface are at 300 K, without spin–orbit coupling. The plasma frequency is Drude's, unscreened. All electrons are taken to have one mean free path λ, which isn't calculated. Correlations that make electrons heavier are left out."], "values": {"plasma_frequency_eV": 4.9, "rms_fermi_velocity_1e5_m_per_s": 7.3, "resistivity_times_mean_free_path_1e-16_ohm_m2": 15.6, "lowest_plasma_frequency_eV": 4.17, "highest_plasma_frequency_eV": 6.08, "resistivity_times_mean_free_path_along_best_axis_1e-16_ohm_m2": 10.8, "resistivity_times_mean_free_path_along_worst_axis_1e-16_ohm_m2": 21.6}, "structure": {"cell": {"a": 6.352, "b": 3.9, "c": 8.29}, "sites": [["Ir", "4c", 0.2349, 0.25, 0.1502], ["In", "4c", 0.45, 0.25, 0.846], ["Ga", "4c", 0.3619, 0.25, 0.4541]], "relaxed_in": "r²SCAN", "starting_structure": "a calculated one from the Alexandria database"}, "ground_state": {"method": "r²SCAN", "program": "dft", "energy_above_hull_meV_per_atom": 3, "magnetic_order": "none"}, "notes_on_the_results": {"notes": ["The plasma frequency is 6.08 eV along b, 4.21 along a and 4.17 along c, with a root mean square of 4.90. On their own k-mesh, these sums have 0.30 states per eV and atom at the Fermi level.", "The resistivity times λ is 10.8 × 10⁻¹⁶ Ω m² along b, 18.8 along a and 21.6 along c, with a harmonic mean of 15.6."]}, "run_times": {"this_property": ["r²SCAN single point with band energies, 7 runs (12 atoms, 216 k-points): from 10 s (bands at 75 k-points) to 42 s (bands at 1,197 k-points) on 16 vCPUs (AMD EPYC), summing to 2.6 min.", "BoltzTraP2, band interpolation and Boltzmann transport, 4 runs (12 atoms, 7 bands): from 6 s (75 irreducible k-points) to 15 s (1,197 irreducible k-points) on 4 vCPUs (AMD EPYC), summing to 37 s.", "Together these used 44 vCPU-minutes."]}}